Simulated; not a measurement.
{"material": "amorphous Zn₇₆In₁₆Sn₈ oxide", "family": "amorphous oxide semiconductors", "design": {"base": "Zn", "second": "Sn", "second_percent": 8, "third": "In", "third_percent": 16, "fourth": null, "fourth_percent": 0}, "nominal_atomic_percent": {"In": 7.41, "O": 53.7, "Sn": 3.7, "Zn": 35.19}, "method": "One cell of this glass, which learned potentials quenched from the melt and DFT then relaxed. One cell's values scatter about the glass's. Springs kept the hot anions from pairing. So fast a quench leaves more disorder than a real glass has, and the composition may really crystallise or unmix. VASP then calculated the cells in r²SCAN+rVV10 at one k-point, without spin. A cell counts as relaxed if no force is over 0.15 eV/Å. A learned potential proposes how the ions follow a strain or a field, and directions in which it slides are pinned. That can leave one cell's modulus a fifth too high. The moduli are Voigt's averages, an upper bound. Neighbours are counted within 1.32 times the cation's usual distance to its three nearest anions, and their means are over the cations. The mean bond length averages each kind of bond's median. The formation energy is from the elements' crystals and molecules, whose runs had their own cutoff and k-meshes, with no correction. The electrons' responses are plain r²SCAN's. ε∞ is from our DFT code, by perturbation theory on a 3×3×3 mesh, with the cells as VASP had relaxed them. The ions' part of κ is VASP's, with Born charges from a finite field at one k-point. The spectrum is VASP's, of independent electrons on a 3×3×3 mesh, with the empty bands raised by HSE06's shift. Tauc's line is fitted where α is 30,000 to 200,000 per cm, and no gap is given where it ends well below the cells' lowest transitions. The index is at 633 nm, from our DFT code's ε∞, with that spectrum's dispersion.", "check_against_measurements": {"summary": "Against measurements on dense films and bulk glasses of oxides and oxynitrides, this method's mean error, and its root-mean-square error in a change, were: density 1% low and 5% (45 cases); Young's modulus 18% low and 21% (29 cases); index 1% high and 3% (34 cases); dielectric constant κ 3% low and 37% (76 cases); Tauc gap 13% low and 23% (31 cases, and 1 with no value). Over amorphous materials of all sorts, they were 1% high and 2% for 50 bond lengths, and 1% high and 13% for 53 coordination numbers. No formation energy or thermal conductivity was compared. Those cases had ε∞ from VASP's finite field at one k-point, so the index and κ with our DFT code's ε∞ haven't been compared with measurements.", "properties": {"density": {"bar": "met", "least_change_taken_as_resolved": "12%"}, "Young's modulus": {"bar": "missed, with an error in a change of 21% (23% among films), against a bar of 11% and 64% for predicting no change", "least_change_taken_as_resolved": "26%"}, "refractive index": {"bar": "missed, with an error in a change of 4.1% among films, against a bar of 3.5% and 19% for predicting no change", "least_change_taken_as_resolved": "7%"}, "dielectric constant κ": {"bar": "missed, with an error in a change of 37% (45% among films), against a bar of 15% and 90% for predicting no change", "least_change_taken_as_resolved": "57%"}, "mean bond length": {"bar": "missed, with an error in a change of 2.7% among films, against a bar of 2% and 22% for predicting no change", "least_change_taken_as_resolved": "4%"}, "mean coordination number": {"bar": "missed, with an error in a change of 13% (15% among films), against a bar of 10% and 69% for predicting no change", "least_change_taken_as_resolved": "17%"}}}, "atoms_in_the_cell": {"In": 8, "O": 56, "Sn": 4, "Zn": 36}, "density_g_per_cm3": 6.266, "youngs_modulus_gpa": 112.994, "mean_coordination": 4.688, "mean_bond_length_angstrom": 2.035, "formation_energy_ev_per_atom": -1.64, "static_dielectric_constant": 14.864, "refractive_index": 2.227, "bulk_modulus_gpa": 131.237, "shear_modulus_gpa": 41.649, "electronic_dielectric_constant": 4.575, "hse06_gap_between_levels_at_gamma_ev": 2.252, "failures": [], "structure_from_the_learned_potential": {"cubic_cell_side_angstrom": 10.739, "positions_angstrom": {"In": [[4.81, 2.739, 0.083], [9.7, 9.996, 6.02], [6.231, 10.226, 0.263], [1.113, 8.838, 9.479], [6.334, 7.092, 4.811], [4.049, 5.363, 2.433], [7.993, 4.315, 2.794], [1.482, 5.629, 9.747]], "O": [[9.956, 5.657, 6.098], [5.855, 0.398, 4.496], [10.502, 10.006, 8.189], [9.682, 1.054, 1.503], [5.495, 3.656, 1.909], [3.703, 3.645, 7.389], [5.301, 6.366, 1.072], [3.55, 1.349, 9.66], [2.249, 7.335, 10.663], [6.369, 1.412, 10.197], [10.576, 5.236, 0.223], [1.344, 1.556, 7.667], [8.913, 2.057, 9.377], [1.197, 4.394, 8.041], [4.884, 5.673, 4.306], [3.035, 9.412, 4.175], [8.743, 4.973, 8.639], [4.625, 6.874, 8.805], [5.204, 8.4, 6.151], [8.55, 8.88, 2.453], [0.264, 7.048, 8.63], [6.858, 0.614, 2.064], [7.988, 10.713, 7.254], [6.744, 5.487, 6.373], [8.321, 10.021, 10.609], [7.945, 7.905, 7.985], [0.739, 2.586, 10.158], [2.365, 4.188, 2.181], [7.823, 6.3, 3.335], [0.478, 9.199, 2.63], [7.865, 8.748, 5.175], [8.826, 0.558, 4.425], [1.253, 1.502, 2.929], [5.838, 9.516, 9.013], [9.96, 3.681, 3.151], [9.589, 2.597, 6.414], [5.929, 4.112, 9.51], [8.06, 3.779, 0.807], [4.345, 9.35, 0.757], [10.422, 8.124, 0.248], [0.027, 8.302, 5.307], [7.582, 6.916, 10.674], [4.077, 1.385, 1.684], [5.977, 8.528, 3.109], [2.373, 6.72, 6.194], [2.903, 7.181, 2.693], [6.54, 2.525, 6.956], [3.96, 0.466, 6.765], [0.787, 0.251, 5.46], [1.178, 10.495, 0.173], [7.027, 2.999, 4.112], [2.709, 9.231, 8.134], [1.465, 3.716, 5.104], [0.304, 6.371, 3.205], [4.27, 2.733, 4.497], [3.178, 4.238, 10.039]], "Sn": [[2.311, 2.802, 8.847], [7.346, 10.039, 3.638], [5.492, 1.901, 3.081], [9.906, 9.794, 1.199]], "Zn": [[2.43, 4.787, 6.377], [7.092, 4.153, 7.927], [2.027, 10.596, 6.9], [5.797, 4.22, 5.136], [8.412, 6.339, 7.01], [6.746, 9.252, 6.965], [9.561, 3.758, 10.152], [9.67, 7.7, 3.72], [7.082, 7.396, 1.804], [3.056, 0.127, 0.589], [9.41, 6.691, 9.993], [0.557, 4.783, 1.973], [7.946, 1.967, 5.64], [4.094, 8.719, 2.645], [7.306, 1.414, 8.442], [0.863, 1.65, 1.036], [4.249, 10.518, 8.575], [10.064, 4.15, 7.403], [0.443, 7.075, 6.74], [10.705, 4.886, 4.531], [4.152, 7.489, 10.697], [4.453, 10.033, 5.294], [4.651, 2.19, 6.407], [4.46, 4.987, 8.64], [6.435, 7.556, 9.177], [3.712, 7.728, 7.258], [2.486, 2.886, 3.596], [1.212, 7.569, 1.696], [0.629, 2.149, 5.883], [1.478, 10.45, 3.697], [10.499, 1.175, 8.815], [10.011, 1.726, 3.355], [6.7, 5.139, 0.203], [2.006, 7.587, 4.421], [8.719, 9.51, 8.827], [8.092, 1.746, 0.506]]}}, "structure_relaxed_by_dft": {"cubic_cell_side_angstrom": 10.716, "positions_angstrom": {"In": [[4.788, 2.741, 0.086], [9.687, 9.958, 6.004], [6.204, 10.215, 0.269], [1.099, 8.821, 9.457], [6.306, 7.071, 4.811], [4.036, 5.349, 2.446], [7.978, 4.301, 2.794], [1.485, 5.621, 9.72]], "O": [[9.936, 5.657, 6.071], [5.867, 0.395, 4.504], [10.476, 9.984, 8.151], [9.659, 1.06, 1.505], [5.492, 3.649, 1.909], [3.701, 3.635, 7.373], [5.29, 6.35, 1.086], [3.532, 1.345, 9.646], [2.238, 7.325, 10.643], [6.333, 1.414, 10.171], [10.558, 5.23, 0.218], [1.341, 1.55, 7.645], [8.883, 2.051, 9.345], [1.205, 4.395, 8.013], [4.888, 5.623, 4.316], [3.033, 9.41, 4.161], [8.746, 4.972, 8.623], [4.613, 6.865, 8.787], [5.199, 8.387, 6.134], [8.531, 8.849, 2.443], [0.267, 7.033, 8.607], [6.848, 0.613, 2.063], [7.966, 10.714, 7.218], [6.732, 5.505, 6.384], [8.287, 10.018, 10.596], [7.941, 7.907, 7.971], [0.723, 2.595, 10.127], [2.364, 4.17, 2.161], [7.814, 6.289, 3.346], [0.5, 9.184, 2.602], [7.868, 8.703, 5.166], [8.817, 0.534, 4.415], [1.252, 1.509, 2.913], [5.832, 9.491, 8.99], [9.941, 3.666, 3.139], [9.564, 2.606, 6.373], [5.917, 4.103, 9.491], [8.053, 3.771, 0.806], [4.332, 9.335, 0.751], [10.381, 8.116, 0.231], [0.041, 8.274, 5.276], [7.562, 6.902, 10.648], [4.073, 1.369, 1.692], [5.964, 8.504, 3.105], [2.383, 6.712, 6.166], [2.891, 7.155, 2.704], [6.516, 2.549, 6.926], [3.954, 0.451, 6.766], [0.784, 0.244, 5.442], [1.156, 10.494, 0.143], [7.028, 2.976, 4.106], [2.695, 9.205, 8.123], [1.474, 3.705, 5.093], [0.284, 6.351, 3.183], [4.26, 2.703, 4.491], [3.175, 4.227, 10.026]], "Sn": [[2.304, 2.799, 8.824], [7.338, 10.005, 3.632], [5.49, 1.894, 3.079], [9.882, 9.777, 1.2]], "Zn": [[2.457, 4.787, 6.34], [7.092, 4.156, 7.923], [2.021, 10.562, 6.878], [5.827, 4.188, 5.168], [8.416, 6.351, 6.996], [6.719, 9.249, 6.964], [9.542, 3.746, 10.129], [9.585, 7.62, 3.739], [7.072, 7.379, 1.795], [3.023, 0.131, 0.605], [9.385, 6.668, 9.963], [0.548, 4.751, 1.963], [7.923, 1.922, 5.642], [4.078, 8.692, 2.639], [7.263, 1.421, 8.423], [0.845, 1.674, 1.033], [4.228, 10.484, 8.578], [10.056, 4.145, 7.374], [0.463, 7.056, 6.723], [10.695, 4.867, 4.52], [4.143, 7.47, 10.681], [4.446, 10.023, 5.279], [4.624, 2.178, 6.398], [4.453, 4.983, 8.616], [6.426, 7.532, 9.148], [3.708, 7.72, 7.234], [2.491, 2.873, 3.588], [1.195, 7.532, 1.691], [0.635, 2.141, 5.863], [1.476, 10.439, 3.675], [10.477, 1.172, 8.798], [9.987, 1.718, 3.36], [6.682, 5.124, 0.215], [1.949, 7.608, 4.401], [8.694, 9.513, 8.815], [8.071, 1.737, 0.505]]}}, "run_times": ["r²SCAN response to a field in our DFT code, 4 runs (95 to 104 atoms): 28 to 32 s each on one H100."]}